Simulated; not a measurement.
{"formula": "Mg3Zn7Ga2", "space_group": "R-3m", "property": "relaxed structure and formation energy", "method": {"name": "r²SCAN", "program": "dft", "known_error": "On alloys and other crystals with few anions or none in our tests, it missed measured formation enthalpies by 0.05 eV per atom and volumes by 1.5% on average. Its competing phases and elements may have used any of our builds. Put on one zero, their energies agreed within 0.13 meV per atom in nine of ten, but about one magnetic run in fifty ended in another state."}, "notes": ["A learned potential took the relaxation's first steps, and DFT finished it. No distortion of lower symmetry was looked for, except any that an order of spins or orbitals brings, so the crystal may be unstable against one.", "The hull is built from a list of measured and predicted phases of these elements, in the same method. Most of those were relaxed by a learned potential and then loosely by DFT, which in a few left the potential's cell as it was.", "The states at the Fermi level are averaged over about 0.1 eV.", "A label such as Mg1 counts that element's sites, in the structure's order.", "The formation energy is relative to hcp Mg, hcp Zn and α-Ga.", "Our list of phases has no other structure of this formula, so none was compared."], "structure": {"cell": {"a": 5.217, "c": 25.208}, "sites": [["Mg", "3a", 0, 0, 0], ["Mg", "6c", 0, 0, 0.1416], ["Zn", "3b", 0, 0, 0.5], ["Zn", "18h", 0.1635, 0.8365, 0.247], ["Ga", "6c", 0, 0, 0.3338]], "relaxed_in": "r²SCAN", "before_relaxation": {"source": "a calculated one from the Alexandria database", "space_group": "R-3m", "cell": {"a": 5.343, "c": 25.276}, "sites": [["Mg", "3a", 0, 0, 0], ["Mg", "6c", 0, 0, 0.1411], ["Zn", "3b", 0, 0, 0.5], ["Zn", "18h", 0.1629, 0.8371, 0.2469], ["Ga", "6c", 0, 0, 0.3341]]}}, "values": {"formation_energy_eV_per_atom": -0.054, "energy_above_hull_meV_per_atom": 72, "cohesive_energy_eV_per_atom": 1.81, "band_gap_eV": 0.0, "states_at_fermi_level_per_eV_per_atom": 0.28, "unenhanced_sommerfeld_coefficient_mJ_per_K2_per_mol_of_atoms": 0.65, "density_g_per_cm3": 5.62, "volume_Å3_per_atom": 16.5, "magnetic_order": "none", "dimensions_of_bonding": 3, "is_polar": false, "nearest_neighbours_Å": {"Zn–Zn": 2.54, "Zn–Ga": 2.64, "Mg–Zn": 2.96, "Mg–Ga": 3.01}, "neighbours": {"Mg1": "6 Ga at 3.01 Å, 12 Zn at 3.40 Å and 2 Mg at 3.57 Å", "Mg2": "12 Zn (6 at 2.96, 3 at 3.04 and 3 at 3.08 Å) and 4 Mg (3 at 3.27 and 1 at 3.57 Å)", "Zn1": "6 Zn at 2.54 Å and 6 Mg at 3.08 Å [icosahedron]", "Zn2": "5 Zn (1 at 2.54, 2 at 2.56 and 2 at 2.66 Å), 2 Ga at 2.64 and 2.65 Å and 5 Mg (2 at 2.96, 1 at 3.04 and 2 at 3.40 Å) [icosahedron]", "Ga": "6 Zn (3 at 2.64 and 3 at 2.65 Å), 3 Mg at 3.01 Å and 3 Ga at 3.01 Å"}, "lowest_mixture_of_other_formulas": [{"formula": "Mg2Zn11", "space_group": "Pm-3", "share_of_atoms": 0.402, "formation_energy_eV_per_atom": -0.084, "structure_is_from": "the Materials Project"}, {"formula": "MgZn2", "space_group": "P6_3/mmc", "share_of_atoms": 0.364, "formation_energy_eV_per_atom": -0.165, "structure_is_from": "the Materials Project"}, {"formula": "Mg2Ga5", "space_group": "I4/mmm", "share_of_atoms": 0.233, "formation_energy_eV_per_atom": -0.137, "structure_is_from": "the Materials Project"}], "energy_above_that_mixture_meV_per_atom": 72}, "notes_on_the_results": {"notes": ["No lower state came from starting with parallel spins.", "Its electrons could fill whole bands, but these overlap the next by at least 1.99 eV."]}, "run_times": {"relaxation_and_ground_state": ["The learned potential PET-MAD, first guess at the structure, which DFT may not use (12 atoms): 13 s on 4 vCPUs (AMD EPYC).", "r²SCAN single point, 5 runs (12 atoms): from 9 s (196 k-points, light settings) to 19 s (500 k-points) on 4 vCPUs, summing to 77 s.", "r²SCAN relaxation, 2 runs (12 atoms): 9 s (196 k-points, 6 steps) and 15 s (500 k-points, 5 steps) on 16 vCPUs (AMD EPYC).", "r²SCAN single point with band energies (12 atoms, 256 k-points, bands at 150 k-points): 13 s on 16 vCPUs (AMD EPYC).", "Together these used 16 vCPU-minutes."]}}